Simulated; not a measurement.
{"formula": "MgTiO3", "space_group": "R-3", "property": "orbital make-up of the electronic states", "method": {"name": "r²SCAN, with Löwdin's projections of the states", "program": "our DFT code", "known_error": "In our tests on 61 crystals, our DFT code and VASP agreed within 0.05 eV on a centre and 1 point on a share nine times in ten, but another choice of orbitals often changes a share by 10 to 60% of itself, and typically moves a centre by 0.1 eV, or by 0.3 for an early metal's d and 0.7 for a metal's p."}, "notes": ["Our DFT code projects the states on free atoms' orbitals, made orthogonal by Löwdin's method, and our own script averages over energy, so counts and shares are approximate.", "A shell's centre is the mean energy of the middle 80% of its filled states, over all its element's atoms, and its marks are the means around their 10% and 90% points. Its count includes its share of the bonds, so a formally empty shell has one too.", "What a shell has below the lowest energy that is counted, as in the 2s bands of N, O and F, is left out, so its count can be short.", "Energies are from the valence-band top, and states are counted down to −12 eV. A shell may have gaps between its marks, so its centre is a mean and needn't be a level. Weight in a distant band can pull a mark far out, and the centre too.", "The shares of the highest filled and the lowest empty state are means over any states that are degenerate with them. Those within 0.3 eV can differ, since a flatter band nearby can outweigh that state.", "The rest of the states lies in shells that aren't named, such as most elements' outer s, or in no orbital, as between the atoms. Most metals' empty p shells aren't projected on, so their neighbours' counts and shares take in part of that weight.", "The remaining notes are on the crystal's structure and ground state.", "In a wide-gap oxide of Ti, V, Nb, Ta, Mo or W, the gap in r²SCAN is typically 0 to 15% below the measured edge of absorption, by our tests."], "values": {"filled_shells": {"Ti 3d": {"electrons_per_atom": 2.0, "centre_eV": -2.64, "lower_mark_eV": -4.0, "upper_mark_eV": -0.9}, "O 2p": {"electrons_per_atom": 5.1, "centre_eV": -1.85, "lower_mark_eV": -3.8, "upper_mark_eV": -0.3}}, "shares_within_0.3_eV_of_the_valence_band_top_percent": {"O 2p": 95, "Ti 3d": 3, "the rest": 2}, "shares_within_0.3_eV_of_the_conduction_band_bottom_percent": {"Ti 3d": 82, "O 2p": 14, "the rest": 4}, "shares_of_the_highest_filled_state_percent": {"O 2p": 98, "Ti 3d": 1, "the rest": 1}, "shares_of_the_lowest_empty_state_percent": {"Ti 3d": 84, "O 2p": 12, "the rest": 5}}, "structure": {"cell": {"a": 5.054, "c": 13.879}, "sites": [["Mg", "6c", 0, 0, 0.1454], ["Ti", "6c", 0, 0, 0.356], ["O", "18f", 0.0177, 0.3717, 0.92]], "relaxed_in": "r²SCAN", "starting_structure": "a measured one from the Crystallography Open Database"}, "ground_state": {"method": "r²SCAN", "program": "our DFT code", "energy_above_hull_meV_per_atom": 0, "magnetic_order": "none"}, "run_times": {"this_property": ["Our DFT code, r²SCAN single point with density of states (10 atoms, 6×6×6 k-mesh, 13×13×13 k-mesh for the density of states): 6 s on 16 vCPUs (AMD EPYC)."]}}